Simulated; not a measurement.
{"formula": "CrFe7Al4", "space_group": "P-3m1", "property": "orbital make-up of the electronic states", "method": {"name": "r²SCAN, with Löwdin's projections of the states", "program": "our DFT code", "known_error": "In our tests on 61 crystals, our DFT code and VASP agreed within 0.05 eV on a centre and 1 point on a share nine times in ten, but another choice of orbitals often changes a share by 10 to 60% of itself, and typically moves a centre by 0.1 eV, or by 0.3 for an early metal's d and 0.7 for a metal's p."}, "notes": ["Our DFT code projects the states on free atoms' orbitals, made orthogonal by Löwdin's method, and our own script averages over energy, so counts and shares are approximate.", "A shell's centre is the mean energy of the middle 80% of its filled states, over all its element's atoms, and its marks are the means around their 10% and 90% points. Its count includes its share of the bonds, so a formally empty shell has one too.", "Energies are from the Fermi level, and states are counted down to −12 eV, or −17 for Cr 3d and Al 3p. A shell may have gaps between its marks, so its centre is a mean and needn't be a level. Weight in a distant band can pull a mark far out, and the centre too.", "Densities of states are of both spins, and are converged to about 5%, except beside narrow peaks and in dips. Those at the Fermi level are averaged over about 0.1 eV, so beside a steep edge they take in its tail.", "The rest of the states lies in shells that aren't named, such as most elements' outer s, or in no orbital, as between the atoms. Most metals' empty p shells aren't projected on, so their neighbours' counts and shares take in part of that weight.", "The remaining notes are on the crystal's structure and ground state.", "r²SCAN puts the magnetic metals Cr, Fe and Co too low in energy beside many of their compounds, so one that has been made can seem unstable, most of all where that element is among its competing phases.", "r²SCAN can give a metal moments that are too large, or that the real one lacks, and can choose the wrong order."], "caution": "The crystal's structure or ground state is in some doubt; see the notes after the results.", "structure": {"cell": {"a": 4.103, "c": 10.109}, "sites": [["Cr", "1a", 0, 0, 0], ["Fe", "1b", 0, 0, 0.5], ["Fe", "2c", 0, 0, 0.2573], ["Fe", "2d", "1/3", "2/3", 0.0832], ["Fe", "2d", "1/3", "2/3", 0.3213], ["Al", "2d", "1/3", "2/3", 0.5794], ["Al", "2d", "1/3", "2/3", 0.8399]], "relaxed_in": "r²SCAN", "starting_structure": "a calculated one from the Alexandria database"}, "values": {"filled_shells": {"Cr 3d": {"electrons_per_atom": 5.2, "centre_eV": -1.94, "lower_mark_eV": -4.4, "upper_mark_eV": -0.5}, "Fe 3d": {"electrons_per_atom": 6.8, "centre_eV": -2.49, "lower_mark_eV": -4.4, "upper_mark_eV": -0.8}, "Al 3p": {"electrons_per_atom": 2.6, "centre_eV": -3.84, "lower_mark_eV": -7.2, "upper_mark_eV": -1.1}}, "states_at_the_fermi_level_per_eV_per_atom": 0.5, "mean_states_per_eV_per_atom_in_ranges_from_the_fermi_level": {"−1.5 to 0 eV": 1.0, "−0.3 to 0 eV": 0.58, "0 to 0.3 eV": 0.51, "0 to 1.5 eV": 0.64}, "shares_at_the_fermi_level_percent": {"Fe 3d": 66, "Cr 3d": 15, "Al 3p": 11, "the rest": 8}, "states_at_the_fermi_level_per_eV_per_atom_of_its_element": {"Cr 3d": 0.9, "Fe 3d": 0.56, "Al 3p": 0.16}}, "ground_state": {"method": "r²SCAN", "program": "our DFT code", "energy_above_hull_meV_per_atom": 87, "magnetic_order": "antiferromagnetic", "kind_of_order_is_decided_in_this_method": false}, "notes_on_the_results": {"notes": ["Within 1.5 eV of the Fermi level the density of states, per eV and atom and averaged over about 0.1 eV, is highest (1.67) at −1.15 eV. Within 1.5 eV of the Fermi level it is lowest (0.44) at −0.10 eV.", "The remaining notes are on the crystal's structure and ground state.", "The magnetic order is undecided, since the lowest states are too close to rank with confidence.", "In its magnetic order, a distortion shifts atoms by up to 0.06 Å, which is averaged out in the structure that is given."]}, "run_times": {"this_property": ["Our DFT code, r²SCAN single point with density of states (24 atoms, 300 k-points, 1,444-point k-mesh for the density of states, spin-polarised): 2.5 min on 16 vCPUs (AMD EPYC)."]}}